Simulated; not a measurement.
{"formula": "Rb4Pa3USe8", "space_group": "R-3m", "property": "orbital make-up of the electronic states", "method": {"name": "r²SCAN+rVV10, with Löwdin's projections of the states", "program": "our DFT code", "known_error": "In our tests on 61 crystals, our DFT code and VASP agreed within 0.05 eV on a centre and 1 point on a share nine times in ten, but another choice of orbitals often changes a share by 10 to 60% of itself, and typically moves a centre by 0.1 eV, or by 0.3 for an early metal's d and 0.7 for a metal's p."}, "notes": ["Our DFT code projects the states on free atoms' orbitals, made orthogonal by Löwdin's method, and our own script averages over energy, so counts and shares are approximate.", "A shell's centre is the mean energy of the middle 80% of its filled states, over all its element's atoms, and its marks are the means around their 10% and 90% points. Its count includes its share of the bonds, so a formally empty shell has one too.", "Energies are from the Fermi level, and states are counted down to −12 eV, or −17 for Rb 4p, Pa 6d, U 6d and Se 4p. A shell may have gaps between its marks, so its centre is a mean and needn't be a level. Weight in a distant band can pull a mark far out, and the centre too.", "In reality the 5f states of Pa and U are much changed by spin–orbit coupling and by correlation, which are left out, so their figures are only a rough guide.", "Densities of states are of both spins, and are converged to about 5%, except beside narrow peaks and in dips. Those at the Fermi level are averaged over about 0.1 eV, so beside a steep edge they take in its tail.", "The empty d shell of Rb isn't projected on, though those of Ca, Sr and Ba are. So the other atoms' figures take in part of that weight, and can read up to about a fifth higher than they would beside one of those three.", "The rest of the states lies in shells that aren't named, such as most elements' outer s, or in no orbital, as between the atoms. Most metals' empty p shells aren't projected on, so their neighbours' counts and shares take in part of that weight.", "The d shells of Pa and U are wide enough to take in part of the neighbours' states, so their weight in the filled states and at the Fermi level can be too high.", "These states are calculated without spin–orbit coupling, which would split Rb 4p and Se 4p.", "The remaining notes are on the crystal's structure and ground state.", "Few compounds of Pa have been made, so a missing competing phase is likelier than usual.", "A partly filled 5f shell has several states in r²SCAN, and a calculation can end in one that is up to 0.1 eV per atom above the lowest, with another gap and another ranking of the magnetic orders.", "The ground state's moments on protactinium and uranium are the spins alone, without the orbital moments that spin–orbit coupling brings. The real moments on protactinium and uranium, and their order, may be quite different, or they may vanish.", "r²SCAN puts the filled 5f levels of protactinium and uranium too high and the empty ones too low, which can close a gap.", "r²SCAN+rVV10 can give a metal moments that are too large, or that the real one lacks, and can choose the wrong order."], "caution": "The crystal's structure or ground state is in some doubt; see the notes after the results.", "values": {"filled_shells": {"Rb 4p": {"electrons_per_atom": 6.0, "centre_eV": -12.65, "lower_mark_eV": -13.1, "upper_mark_eV": -12.4}, "Pa 6d": {"electrons_per_atom": 2.5, "centre_eV": null, "lower_mark_eV": null, "upper_mark_eV": -0.3}, "Pa 5f": {"electrons_per_atom": 1.8, "centre_eV": -0.9, "lower_mark_eV": -3.5, "upper_mark_eV": -0.2}, "U 6d": {"electrons_per_atom": 2.1, "centre_eV": null, "lower_mark_eV": null, "upper_mark_eV": -1.1}, "U 5f": {"electrons_per_atom": 3.1, "centre_eV": -0.87, "lower_mark_eV": -2.7, "upper_mark_eV": -0.6}, "Se 4p": {"electrons_per_atom": 4.6, "centre_eV": -3.79, "lower_mark_eV": -4.9, "upper_mark_eV": -3.0}}, "states_at_the_fermi_level_per_eV_per_atom": 0.35, "mean_states_per_eV_per_atom_in_ranges_from_the_fermi_level": {"−1.5 to 0 eV": 0.37, "−0.3 to 0 eV": 0.79, "0 to 0.3 eV": 0.24, "0 to 1.5 eV": 1.37}, "shares_at_the_fermi_level_percent": {"Pa 5f": 52, "Pa 6d": 22, "U 6d": 10, "Se 4p": 5, "U 5f": 5, "the rest": 6}, "states_at_the_fermi_level_per_eV_per_atom_of_its_element": {"Pa 6d": 0.4, "Pa 5f": 0.96, "U 6d": 0.56, "U 5f": 0.28, "Se 4p": 0.037}}, "structure": {"cell": {"a": 8.383, "c": 24.25}, "sites": [["Rb", "3a", 0, 0, 0], ["Rb", "9e", 0.5, 0, 0], ["Pa", "9d", 0.5, 0, 0.5], ["U", "3b", 0, 0, 0.5], ["Se", "6c", 0, 0, 0.2356], ["Se", "18h", 0.1657, 0.8343, 0.0981]], "relaxed_in": "r²SCAN+rVV10", "starting_structure": "a calculated one from the Alexandria database"}, "ground_state": {"method": "r²SCAN+rVV10", "program": "our DFT code", "energy_above_hull_meV_per_atom": 19, "magnetic_order": "antiferromagnetic"}, "notes_on_the_results": {"notes": ["Part of Pa 6d lies far down, among the s bands, which pull its lower mark down to −12.5 eV, and can pull its centre too, which comes out at −4.38 eV, so neither is given as a value.", "Part of U 6d lies far down, among the s bands, which pull its lower mark down to −13.1 eV, and can pull its centre too, which comes out at −4.72 eV, so neither is given as a value.", "Within 1.5 eV of the Fermi level the density of states, per eV and atom and averaged over about 0.1 eV, is highest (3.34) at +1.45 eV. Unaveraged, it is under 0.002, as in a gap or a very light band, from about −2.68 to −0.87 eV.", "The remaining notes are on the crystal's structure and ground state.", "Spin–orbit coupling takes the ground state's density of states at the Fermi level from 0.35 to 0.52 per eV per atom. So large a change may come from a sharp peak, and is then unreliable."]}, "run_times": {"this_property": ["Our DFT code, r²SCAN+rVV10 single point with density of states (32 atoms, 5×5×5 k-mesh, 9×9×9 k-mesh for the density of states, spin-polarised): 7.2 min on 32 vCPUs (Intel Xeon)."]}}